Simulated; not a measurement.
{"formula": "PbTiO3", "space_group": "C2/m", "property": "relaxed structure and formation energy", "method": {"name": "r²SCAN+rVV10", "program": "dft", "known_error": "On layered crystals in our tests, it missed measured formation enthalpies by 0.08 eV per atom and volumes by 1.9% on average. Its competing phases and elements may have used any of our builds. Put on one zero, their energies agreed within 0.13 meV per atom in nine of ten, but about one magnetic run in fifty ended in another state."}, "notes": ["A learned potential took the relaxation's first steps, and DFT finished it. No distortion of lower symmetry was looked for, except any that an order of spins or orbitals brings, so the crystal may be unstable against one.", "The values with spin–orbit coupling rest on a further run, with no atom moved. All the others leave it out. In our tests on four compounds of Pb, formation energies lay 0.12 eV per atom below measured enthalpies on average without the coupling, and 0.03 below with it.", "The hull is built from a list of measured and predicted phases of these elements, in the same method. Most of those were relaxed by a learned potential and then loosely by DFT, which in a few left the potential's cell as it was.", "In our tests the cohesive energies of 22 transition metals missed by 0.4 eV per atom on average, and a compound carries its elements' errors in proportion.", "Without spin–orbit coupling, which lowers free atoms of Tl, Pb, Bi and Po, the cohesive energy is too high.", "A label such as O1 counts that element's sites, in the structure's order.", "The formation energy is relative to fcc Pb, ω-Ti (lower in r²SCAN+rVV10 than its usual form) and O₂ molecules.", "The gap in r²SCAN+rVV10 is typically 20 to 30% too narrow, by our tests."], "structure": {"cell": {"a": 10.094, "b": 3.822, "c": 7.17, "beta": 98.97}, "sites": [["Pb", "4i", 0.1122, 0, 0.3585], ["Ti", "4i", 0.3642, 0, 0.0884], ["O", "4i", 0.1664, 0, 0.9621], ["O", "4i", 0.3317, 0, 0.3319], ["O", "4i", 0.4427, 0, 0.8319]], "relaxed_in": "r²SCAN+rVV10", "before_relaxation": {"source": "a calculated one from the Alexandria database", "space_group": "C2/m", "cell": {"a": 10.334, "b": 3.844, "c": 7.321, "beta": 98.26}, "sites": [["Pb", "4i", 0.1121, 0, 0.3544], ["Ti", "4i", 0.3634, 0, 0.0891], ["O", "4i", 0.1679, 0, 0.9641], ["O", "4i", 0.3296, 0, 0.3284], ["O", "4i", 0.4469, 0, 0.8326]]}}, "values": {"formation_energy_eV_per_atom": -2.535, "energy_above_hull_meV_per_atom": 66, "cohesive_energy_eV_per_atom": 5.85, "band_gap_eV": 2.7, "gap_is_direct": false, "least_direct_gap_eV": 2.84, "density_g_per_cm3": 7.37, "volume_Å3_per_atom": 13.66, "magnetic_order": "none", "formation_energy_with_spin_orbit_eV_per_atom": -2.479, "band_gap_with_spin_orbit_eV": 2.6, "least_direct_gap_with_spin_orbit_eV": 2.81, "dimensions_of_bonding": 2, "is_polar": false, "nearest_neighbours_Å": {"Ti–O": 1.83, "Pb–O": 2.25}, "neighbours": {"Pb": "6 O (3 at 2.25 to 2.36 and 3 at 2.92 to 2.98 Å) [PbO₃ trigonal pyramid; 3 more O at 3.34 to 3.40 Å]", "Ti": "6 O at 1.83 to 2.11 Å [TiO₆ octahedron, uneven bonds, angles 76 to 100°]", "O1": "3 Ti (2 at 1.96 and 1 at 2.06 Å)", "O2": "1 Ti at 1.83 Å and 3 Pb (1 at 2.25 and 2 at 2.92 Å)", "O3": "2 Ti at 1.94 and 2.11 Å (104° apart) and 2 Pb at 2.36 Å"}, "shortest_distances_of_other_pairs_Å": {"Ti–Ti": 3.11, "Pb–Pb": 3.27, "Pb–Ti": 3.43}, "lowest_mixture_of_other_formulas": [{"formula": "PbTi3O7", "space_group": "P2_1/m", "share_of_atoms": 0.7, "formation_energy_eV_per_atom": -3.03, "structure_is_from": "the Materials Project"}, {"formula": "Pb15TiO17", "space_group": "Pmm2", "share_of_atoms": 0.3, "formation_energy_eV_per_atom": -1.468, "structure_is_from": "the Materials Project"}], "energy_above_that_mixture_meV_per_atom": 26}, "measured": ["Measured on PbTiO3 (P4mm): density 7.96 g/cm³.", "Measured on PbTiO3 (perovskite, P4mm): density 8.014 g/cm³ (from unit-cell volume).", "Measured on PbTiO3 (P4mm): density 7.9 g/cm³ (single crystal).", "Measured on PbTiO3 (macedonite, P4mm): formation enthalpy -1198.7 kJ/mol (298.15 K).", "Measured on PbTiO3 (macedonite, P4mm): formation enthalpy -1198.7 kJ/mol, or -2.4847 eV/atom (298.15 K).", "Measured on PbTiO3 (distorted CaTiO3 type, P4mm): formation enthalpy -286.5 kcal/mol, or -2.485 eV/atom (298 K).", "Measured on TiPbO3 (P4mm): volume 12.62 Å³/atom (298 K, diffraction).", "Measured on TiPbO3 (P4mm): volume 12.66 Å³/atom (90 K, diffraction).", "Measured on TiPbO3 (P4mm): volume 12.63 Å³/atom (diffraction)."], "notes_on_the_results": {"notes": ["Through its 6 O, Pb shares edges with 4 Pb and 3 Ti, and corners with 4 Ti. Through its 6 O, Ti shares edges with 3 Pb and 3 Ti, and corners with 4 Pb and 2 Ti (Ti–O–Ti 154°).", "The strongest bonds, judged by their lengths, form layers, and the shortest contact between those is Pb–O at 2.92 Å. The longer bonds between the layers would make it count as three-dimensional if all were about 0.1 Å shorter, so calling it layered says little about how firmly the layers hold.", "The crystal lies 66 meV per atom above another structure of this formula, a measured one (COD 2107521) in space group P4mm. That structure has a formation energy of −2.602 eV per atom and 12.7 Å³ per atom, and is listed with 5 atoms in its primitive cell. On its own mesh of k-points, that structure's gap is 2.2 eV in r²SCAN+rVV10.", "No moments survive from a start with parallel spins.", "The band gap is indirect, from a point near k = (0.26, 0.48, 0.37) to a point near k = (0.97, 0.24, 0.01). The least direct gap lies at a point near k = (0.01, 0.04, 0.18). Here k is in the reciprocal axes of the conventional cell."]}, "run_times": {"relaxation_and_ground_state": ["The learned potential PET-MAD, first guess at the structure, which DFT may not use (10 atoms): 35 s on 4 vCPUs (AMD EPYC).", "r²SCAN+rVV10 single point, 2 runs (10 atoms): 6 s (50 k-points) and 11 s (72 k-points, spin-polarised) on 4 vCPUs (AMD EPYC).", "r²SCAN+rVV10 single point (10 atoms, 300 k-points): 7 s on 16 vCPUs (AMD EPYC).", "r²SCAN+rVV10 relaxation (10 atoms, 72 k-points, 9 steps): 9 s on 16 vCPUs (AMD EPYC).", "r²SCAN+rVV10 single point with band energies (10 atoms, 72 k-points, bands at 144 k-points): 7 s on 16 vCPUs (AMD EPYC).", "r²SCAN+rVV10 single point with band energies, 2 runs (10 atoms, 72 k-points): 9 s (bands at 45 k-points) and 10 s (bands at 81 k-points) on 4 vCPUs (AMD EPYC).", "r²SCAN+rVV10+SOC single point with band energies (10 atoms, 50 k-points, bands at 13 k-points): 7 s on 16 vCPUs (AMD EPYC).", "Together these used 13 vCPU-minutes."]}}